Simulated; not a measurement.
{"property": "hyperfine couplings of a paramagnetic defect, as ESR and ENDOR would see them", "host": "β-Ga₂O₃", "formula": "Ga2O3", "defect": "Cl on a site of O next to Li on a site of Ga", "symbol": "Cl_O–Li_Ga", "charge": 1, "spin_S": "1", "lies_on": "site 1 of Ga's 2 kinds (4 O at a mean 1.84 Å in the crystal) and site 1 of O's 3 kinds (3 Ga at a mean 1.91 Å in the crystal)", "method": "Every coupling is calculated by DFT, and not measured, in the plane-wave PAW program VASP 6.6.1 (a patched build), with the tensors as in Szász, Hornos, Marsman and Gali (Phys. Rev. B 88, 075202). Each is under its method's name: the screened hybrid HSE06; DD-PBE0, an unscreened hybrid with a share of 1/ε∞ = 0.265 of exact exchange (with ε∞ from r²SCAN in our DFT code); the meta-GGA r²SCAN; or the GGA PBEsol. With less exact exchange a trapped carrier tends to spread further. The cell has 170 sites, on r²SCAN's lattice from our DFT code, with the Γ point alone, a cutoff of 435 eV and the PAW files Cl_GW, Ga_d_GW, Li_sv_GW and O. The starting structure and the spin came from an earlier search over sites, shapes and spins, in r²SCAN and HSE06 in our DFT code. HSE06 relaxed it at that spin, aiming at forces under 0.05 eV/Å. Each method was then made self-consistent at that one structure and spin, from HSE06's orbitals. The contact term includes VASP's perturbative term for the core's polarisation at O, which VASP finds with a GGA's potential in every method. It leaves out the frozen core's polarisation at Cl and Ga. No zero-field splitting is given, since this method can't give one for spins on heavier atoms or on separate anions. The calculation is scalar-relativistic, with no spin–orbit coupling, and so has no g shift and no orbital term. It has no vibrations either. Nuclear spins, moments and abundances are from EasySpin's table, after Stone (IAEA INDC(NDS)-0658 and 0650).", "lab_check": "For nuclei other than transition-metal guests' own, the method passed its check against 73 measured couplings of 45 centres: HSE06's median error in a coupling's size was 7%, with 65 within 30%. DD-PBE0's was 7%, r²SCAN's 10% and PBEsol's 19%. HSE06's median error in 16 measured quadrupole couplings' sizes was 8%, and 58 of 71 centres had the point group of their source's model. Signs weren't checked, and many of the measured values were read from abstracts or from others' tables. Another 8 measured centres have no finished calculation.", "known_error": "In tests in HSE06 on a few centres, the largest coupling of the atom with the most spin changed by up to 7% in a cell twice as large (5 centres, in SiC, AlN, Si₃N₄ and HfO₂), by up to 3% with a higher cutoff and finer grids (9 centres), and by under 1% when relaxed further (10). In the first two of those tests, weaker couplings changed by up to 11% and 6%. All of those were at the Γ point. For five more centres in smaller cells of InGaZnO₄, In₂O₃ and ZnO, three of them at a mean-value point, the higher cutoff and finer grids changed none by over 4%. In narrower gaps the spin reaches further, and the errors are larger: for Se⁺ in Si, in PBEsol, 512 sites on a mesh changed the nearest Si's coupling by about 20%, and a weaker one by over a factor of two. Each PAW file was tested on a few small radicals or free ions, against all-electron X2C in PySCF in the same functional, with the coupling's operator by our own code. Each isotope below has VASP's error in a for the worst test with s-like spin, and for the worst with pure p or d spin, whose a comes from polarisation alone, where there was such a test. Those errors are percentages of the all-electron HSE06 value, and a positive one lies on the side away from zero. With p or d spin, much of r²SCAN's and PBEsol's difference from HSE06 in a is this error in the core's treatment, so b and the atoms' spins compare the functionals more fairly. The field gradients weren't tested in that way. Quadrupole couplings of B, Zn, Ga, Ge and In may be somewhat off. Searching 61 defects again, with three times the random moves, found a lower state at 7 of their 183 stable charges (4%).", "definitions": "Couplings are for H = S·A·I, with the state's whole spin S, and include the sign of the isotope's magnetic moment. The isotropic part a is the contact term. The axial part b is half of the dipolar principal value of largest size, so an axial tensor has a + 2b along its axis and a − b across it. At g = 2, 28.0 MHz splits a line by 1 mT. Vzz is the electric field gradient's principal value of largest size, and η is |Vxx − Vyy|/|Vzz|. In the methods other than HSE06, b and Vzz are from the principal values whose axes lie nearest to HSE06's. An atom's spin is the net spin, in electrons, of all the space that is nearer to it than to any other atom, so a vacancy's is shared among its neighbours. The parts by angular momentum are those within its PAW sphere, which misses much of a diffuse orbital and can take in some of a neighbour's. Places are in Å from the defect's middle. They and the axes are in the Cartesian frame of the primitive cell below. A small v is a vacancy.", "notes": ["Another state, with S = 0, was relaxed too, and in HSE06 lies 0.17 eV above this one.", "The quadrupole coupling of Li may be somewhat too large. "], "structure_in_HSE06": {"in_words": "One Cl lies 0.34 Å from a 3-fold site of O, with 1 Li at 2.24 Å, 2 Ga at 2.35 Å and 8 O at 2.93 to 3.03 Å. One Li lies 0.66 Å from a 4-fold site of Ga, with 3 O at 1.78 to 1.84 Å and 1 Cl at 2.24 Å. Those two atoms are 2.24 Å apart.", "atoms_as_element_x_y_z_spin": ["Cl 0.37 0.00 1.06 0.02", "Li -0.37 0.00 -1.06 -0.01", "O 1.22 -0.01 -1.85 0.00", "O -1.27 -1.60 -0.90 0.78", "O -1.27 1.60 -0.90 0.78", "Ga -0.18 1.64 2.65 0.00", "Ga -0.18 -1.64 2.65 0.00", "O -0.72 1.51 -3.24 0.18", "O -0.72 -1.52 -3.25 0.18"]}, "spin_on_all_atoms_by_element": {"HSE06": {"Cl": 0.02, "Ga": -0.04, "Li": -0.01, "O": 2.03}, "DD-PBE0": {"Cl": 0.02, "Ga": -0.04, "Li": -0.01, "O": 2.03}, "r²SCAN": {"Cl": 0.03, "Ga": -0.04, "Li": -0.01, "O": 2.03}, "PBEsol": {"Cl": 0.03, "Ga": -0.03, "Li": -0.01, "O": 2.0}}, "isotopes": {"⁷Li": {"I": "3/2", "γ/2π_MHz/T": 16.548, "Q_barn": -0.04, "natural_abundance_percent": 92.41, "tests_on_radicals": {"with s-like spin": {"all_electron_a_in_HSE06_MHz": 385, "VASP's_error_percent": {"HSE06": -5, "r²SCAN": -7, "PBEsol": -4}}}}, "³⁵Cl": {"I": "3/2", "γ/2π_MHz/T": 4.177, "Q_barn": -0.0817, "natural_abundance_percent": 75.78, "tests_on_radicals": {"with s-like spin": {"all_electron_a_in_HSE06_MHz": 75.1, "VASP's_error_percent": {"HSE06": 2, "r²SCAN": -10, "PBEsol": 9}}, "with pure p spin": {"all_electron_a_in_HSE06_MHz": -17.0, "VASP's_error_percent": {"HSE06": -28, "r²SCAN": 82, "PBEsol": -97}}, "VASP's_error_in_b_in_HSE06_percent": 0}}, "¹⁷O": {"I": "5/2", "γ/2π_MHz/T": -5.774, "Q_barn": -0.0256, "natural_abundance_percent": 0.038, "tests_on_radicals": {"with s-like spin": {"all_electron_a_in_HSE06_MHz": -275, "VASP's_error_percent": {"HSE06": 3, "r²SCAN": 15, "PBEsol": 6}}, "with pure p spin": {"all_electron_a_in_HSE06_MHz": -58.8, "VASP's_error_percent": {"HSE06": 5, "r²SCAN": 69, "PBEsol": 19}}, "VASP's_error_in_b_in_HSE06_percent": 2}}, "⁶⁹Ga": {"I": "3/2", "γ/2π_MHz/T": 10.248, "Q_barn": 0.171, "natural_abundance_percent": 60.108, "tests_on_radicals": {"with s-like spin": {"all_electron_a_in_HSE06_MHz": 1783, "VASP's_error_percent": {"HSE06": -1, "r²SCAN": -3, "PBEsol": 0}}, "with pure p spin": {"all_electron_a_in_HSE06_MHz": -310, "VASP's_error_percent": {"HSE06": 22, "r²SCAN": 31, "PBEsol": 5}}, "VASP's_error_in_b_in_HSE06_percent": -2}}}, "about_the_shells": "No symmetry was imposed on the runs. The approximate point group has those of the crystal's operations that keep the nearby atoms within 0.07 Å (0.2 Å in a flexible network, if its bonds match), and the main spins and their couplings within 15%, in HSE06 or on a mesh if one was run. Spins and tensors are averaged over it, since the supercell and its k-point often have less symmetry than the defect. Where they split like nuclei by more than that, the group found is too low. A shell is the nuclei of one element that lie about as far from the defect's middle and whose principal values match within about 5% of the largest, by symmetry or by chance. Its values are their mean, and its place, neighbours and axis are those of one of them. Only the defect's own atoms, those with the most spin and the most strongly coupled are given, and none that lies nearly as close to the defect's image in the next cell. The values are for one frozen structure, whose spin can be gathered on fewer atoms than ESR finds. A real centre that hops or tunnels between like distortions shows their average, and one on another of the host's sites may differ.", "approximate_point_group": "Cs", "shells": [{"nucleus": "⁷Li", "count": 1, "role": "the defect's own", "place_Å": "-0.37 0.00 -1.06", "from_the_nearest_atom_with_the_most_spin_Å": 1.84, "neighbours": "3 O at 1.78 to 1.84 Å and 1 Cl at 2.24 Å", "spin_on_each_atom": {"HSE06": -0.011, "DD-PBE0": -0.011, "r²SCAN": -0.011, "PBEsol": -0.008}, "spin_in_its_sphere_in_HSE06": {"s": -0.001, "p": -0.002}, "isotropic_a_MHz": {"HSE06": -4.11, "DD-PBE0": -4.18, "PBEsol": -3.04}, "axial_b_MHz": {"HSE06": 1.95, "DD-PBE0": 1.97, "r²SCAN": 1.77, "PBEsol": 1.49}, "principal_values_in_HSE06_MHz": [-6.74, -5.38, -0.22], "axis_of_b_in_HSE06": "0.00 1.00 0.00", "quadrupole_coupling_eQVzz/h_MHz": {"HSE06": -0.29, "DD-PBE0": -0.28, "r²SCAN": -0.3, "PBEsol": -0.31}, "η_in_HSE06": 0.56}, {"nucleus": "³⁵Cl", "count": 1, "role": "the defect's own", "place_Å": "0.37 0.00 1.06", "from_the_nearest_atom_with_the_most_spin_Å": 3.01, "neighbours": "1 Li at 2.24 Å and 2 Ga at 2.35 Å", "spin_on_each_atom": {"HSE06": 0.021, "DD-PBE0": 0.021, "r²SCAN": 0.026, "PBEsol": 0.033}, "spin_in_its_sphere_in_HSE06": {"s": 0.001, "p": 0.019}, "isotropic_a_MHz": {"HSE06": 1.64, "DD-PBE0": 1.7, "r²SCAN": 1.71, "PBEsol": 0.87}, "axial_b_MHz": {"HSE06": 1.79, "DD-PBE0": 1.75, "r²SCAN": 2.07, "PBEsol": 2.55}, "principal_values_in_HSE06_MHz": [5.23, -0.92, 0.62], "axis_of_b_in_HSE06": "0.75 0.00 0.67", "quadrupole_coupling_eQVzz/h_MHz": {"HSE06": 15.7, "DD-PBE0": 15.6, "r²SCAN": 15.3, "PBEsol": 15.9}, "η_in_HSE06": 0.15}, {"nucleus": "¹⁷O", "count": 2, "role": "the one with the most spin in HSE06", "place_Å": "-1.27 -1.60 -0.90", "neighbours": "1 Li at 1.84 Å and 2 Ga at 1.89 to 1.99 Å", "spin_on_each_atom": {"HSE06": 0.783, "DD-PBE0": 0.793, "r²SCAN": 0.71, "PBEsol": 0.603}, "spin_in_its_sphere_in_HSE06": {"s": 0.013, "p": 0.639}, "isotropic_a_MHz": {"HSE06": -30.7, "DD-PBE0": -31.3, "r²SCAN": -50.2, "PBEsol": -16.9}, "core's_part_of_a_in_HSE06_MHz": 51.6, "axial_b_MHz": {"HSE06": -60.4, "DD-PBE0": -61.2, "r²SCAN": -55.5, "PBEsol": -46.1}, "principal_values_in_HSE06_MHz": [-152, 30.3, 29.1], "axis_of_b_in_HSE06": "-0.18 0.13 0.98", "quadrupole_coupling_eQVzz/h_MHz": {"HSE06": -11.7, "DD-PBE0": -12.0, "r²SCAN": -10.2, "PBEsol": -7.57}, "η_in_HSE06": 0.59}, {"nucleus": "¹⁷O", "count": 2, "place_Å": "-0.72 1.51 -3.24", "from_the_nearest_atom_with_the_most_spin_Å": 2.4, "neighbours": "3 Ga at 1.86 to 2.04 Å", "spin_on_each_atom": {"HSE06": 0.177, "DD-PBE0": 0.17, "r²SCAN": 0.208, "PBEsol": 0.234}, "spin_in_its_sphere_in_HSE06": {"s": 0.007, "p": 0.157}, "isotropic_a_MHz": {"HSE06": -22.3, "DD-PBE0": -22.3, "r²SCAN": -25.6, "PBEsol": -16.3}, "core's_part_of_a_in_HSE06_MHz": 13.1, "axial_b_MHz": {"HSE06": -15.4, "DD-PBE0": -14.9, "r²SCAN": -17.6, "PBEsol": -18.9}, "principal_values_in_HSE06_MHz": [-53.1, -6.93, -6.8], "axis_of_b_in_HSE06": "-0.24 0.04 0.97", "quadrupole_coupling_eQVzz/h_MHz": {"HSE06": 2.42, "DD-PBE0": 2.54, "r²SCAN": 1.81, "PBEsol": 1.47}, "η_in_HSE06": 0.15}, {"nucleus": "⁶⁹Ga", "count": 2, "place_Å": "-0.19 -3.08 -0.41", "from_the_nearest_atom_with_the_most_spin_Å": 1.89, "neighbours": "4 O at 1.82 to 1.89 Å", "spin_on_each_atom": {"HSE06": -0.005, "DD-PBE0": -0.005, "r²SCAN": -0.006, "PBEsol": -0.003}, "spin_in_its_sphere_in_HSE06": {"s": -0.004, "p": -0.009, "d": 0.005}, "isotropic_a_MHz": {"HSE06": -36.4, "DD-PBE0": -36.3, "r²SCAN": -37.2, "PBEsol": -32.4}, "axial_b_MHz": {"HSE06": 0.62, "DD-PBE0": 0.63, "r²SCAN": 0.7, "PBEsol": 0.75}, "principal_values_in_HSE06_MHz": [-37.3, -36.7, -35.1], "axis_of_b_in_HSE06": "-0.12 0.05 0.99", "quadrupole_coupling_eQVzz/h_MHz": {"HSE06": -24.6, "DD-PBE0": -24.8, "r²SCAN": -22.7, "PBEsol": -21.2}, "η_in_HSE06": 0.91}, {"nucleus": "⁶⁹Ga", "count": 2, "place_Å": "-3.25 -1.53 -1.06", "from_the_nearest_atom_with_the_most_spin_Å": 1.99, "neighbours": "6 O at 1.93 to 2.07 Å", "spin_on_each_atom": {"HSE06": -0.006, "DD-PBE0": -0.006, "r²SCAN": -0.006, "PBEsol": -0.005}, "spin_in_its_sphere_in_HSE06": {"s": -0.004, "p": -0.006}, "isotropic_a_MHz": {"HSE06": -29.0, "DD-PBE0": -28.8, "r²SCAN": -30.1, "PBEsol": -28.8}, "axial_b_MHz": {"HSE06": -0.25, "DD-PBE0": -0.26, "r²SCAN": -0.3, "PBEsol": -0.25}, "principal_values_in_HSE06_MHz": [-29.5, -28.8, -28.7], "axis_of_b_in_HSE06": "0.86 -0.41 -0.31", "quadrupole_coupling_eQVzz/h_MHz": {"HSE06": 11.6, "DD-PBE0": 11.6, "r²SCAN": 11.5, "PBEsol": 12.0}, "η_in_HSE06": 0.43}, {"nucleus": "⁶⁹Ga", "count": 1, "place_Å": "-1.70 0.00 -3.71", "from_the_nearest_atom_with_the_most_spin_Å": 3.26, "neighbours": "4 O at 1.81 to 1.86 Å", "spin_on_each_atom": {"HSE06": -0.004, "DD-PBE0": -0.004, "r²SCAN": -0.004, "PBEsol": -0.002}, "spin_in_its_sphere_in_HSE06": {"s": -0.003, "p": -0.004, "d": 0.002}, "isotropic_a_MHz": {"HSE06": -22.4, "DD-PBE0": -21.6, "r²SCAN": -28.5, "PBEsol": -26.1}, "axial_b_MHz": {"HSE06": 0.42, "DD-PBE0": 0.42, "r²SCAN": 0.59, "PBEsol": 0.64}, "principal_values_in_HSE06_MHz": [-22.9, -22.7, -21.5], "axis_of_b_in_HSE06": "-0.25 0.00 0.97", "quadrupole_coupling_eQVzz/h_MHz": {"HSE06": -23.3, "DD-PBE0": -23.3, "r²SCAN": -22.7, "PBEsol": -22.6}, "η_in_HSE06": 0.36}, {"nucleus": "⁶⁹Ga", "count": 2, "place_Å": "-1.66 -3.05 -3.72", "from_the_nearest_atom_with_the_most_spin_Å": 3.19, "neighbours": "4 O at 1.83 to 1.86 Å", "spin_on_each_atom": {"HSE06": -0.003, "DD-PBE0": -0.003, "r²SCAN": -0.003, "PBEsol": -0.002}, "spin_in_its_sphere_in_HSE06": {"s": -0.001, "p": -0.002, "d": 0.001}, "isotropic_a_MHz": {"HSE06": -10.6, "DD-PBE0": -10.2, "r²SCAN": -13.5, "PBEsol": -13.2}, "axial_b_MHz": {"HSE06": 0.31, "DD-PBE0": 0.31, "r²SCAN": 0.38, "PBEsol": 0.41}, "principal_values_in_HSE06_MHz": [-10.9, -10.8, -9.94], "axis_of_b_in_HSE06": "-0.19 0.32 0.93", "quadrupole_coupling_eQVzz/h_MHz": {"HSE06": 18.0, "DD-PBE0": 18.0, "r²SCAN": 17.8, "PBEsol": 18.0}, "η_in_HSE06": 0.77}], "agreement_between_methods": {"about": "Each is against HSE06. The overlap is 1 − Σ|s − s′|/Σ(|s| + |s′|) over all atoms, and is 1 where their spins are the same. The counts and the mean are over the shells above that have a principal value of 5 MHz or more in HSE06, and the mean is of the changes' sizes, in the principal value whose axis lies nearest to that of HSE06's largest. DD-PBE0 has nearly HSE06's share of exact exchange in this host, so their agreement is little test.", "DD-PBE0": {"overlap_of_the_atoms'_spins": 0.99, "shells_with_the_same_sign_of_a": "8 of 8", "same_strongest_shell": true, "mean_change_in_the_largest_principal_value_percent": 2}, "r²SCAN": {"overlap_of_the_atoms'_spins": 0.93, "shells_with_the_same_sign_of_a": "7 of 7", "same_strongest_shell": true, "mean_change_in_the_largest_principal_value_percent": 14}, "PBEsol": {"overlap_of_the_atoms'_spins": 0.83, "shells_with_the_same_sign_of_a": "8 of 8", "same_strongest_shell": true, "mean_change_in_the_largest_principal_value_percent": 15}}, "host_crystal": {"space_group": "C2/m", "primitive_cell_Å": ["0.0000 3.0398 0.0000", "-1.3888 0.0000 5.6410", "6.1283 -1.5199 0.0022"], "supercell_matrix": [[-2, -2, -1], [-4, 1, 0], [1, -1, -2]], "nearest_image_Å": 12.6}, "run_times": ["a rough start in PBEsol or PBEsol+U, an HSE06 relaxation, and the couplings in HSE06 and then in the three other methods, in VASP (170 atoms): 6,149 s on 32 vCPUs (AMD EPYC).", "a rough start in PBEsol or PBEsol+U and an HSE06 relaxation of the other state, in VASP (170 atoms): 4,735 s on 32 vCPUs (AMD EPYC)."]}